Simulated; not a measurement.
{"formula": "AgCuNiF6", "space_group": "P-1", "property": "a calculation that gave no result", "of": {"calculation": "magnetocrystalline anisotropy", "settings": {"functional": "r2SCAN", "self-consistent": false}}, "method": {"name": "magnetocrystalline anisotropy, for the crystal as relaxed in r²SCAN+U (U = 3 eV on Cu and 2.4 eV on Ni)", "program": "dft"}, "notes": ["The remaining notes are on the crystal's structure and ground state.", "r²SCAN+U can choose the wrong magnetic order, or give one to a crystal that really has none.", "Where Cu is beyond divalent, the gap and the moments can be false: r²SCAN with a U gave both to LaCuO₃, whose films are paramagnetic metals (Wang et al., arXiv:2504.07369, 2025).", "With a U, an order of the d orbitals can distort a crystal far more than it really does."], "caution": "The crystal's structure or ground state is in some doubt; see the notes after the results.", "structure": {"cell": {"a": 5.09, "b": 5.278, "c": 9.572, "alpha": 88.94, "beta": 88.37, "gamma": 61.63}, "sites": [["Ag", "1a", 0, 0, 0], ["Ag", "1b", 0, 0, 0.5], ["Cu", "2i", 0.3126, 0.3724, 0.2503], ["Ni", "2i", 0.3526, 0.2948, 0.7498], ["F", "2i", 0.005, 0.6002, 0.8539], ["F", "2i", 0.0366, 0.3033, 0.6282], ["F", "2i", 0.3259, 0.0236, 0.3611], ["F", "2i", 0.3386, 0.6921, 0.1301], ["F", "2i", 0.3464, 0.9787, 0.8637], ["F", "2i", 0.3972, 0.6016, 0.6446]], "relaxed_in": "r²SCAN+U (U = 3 eV on Cu and 2.4 eV on Ni)", "starting_structure": "a calculated one from the Alexandria database"}, "ground_state": {"method": "r²SCAN+U", "program": "dft", "energy_above_hull_meV_per_atom": 25, "magnetic_order": "ferrimagnetic", "kind_of_order_is_decided_in_this_method": false}, "notes_on_the_results": {"notes": ["The anisotropy is not settled, since the spins' response to spin–orbit coupling comes out unstable. An unstable response may be the method's fault, or the calculated collinear order may be no minimum.", "The remaining notes are on the crystal's structure and ground state.", "The crystal's structure is within 0.1 Å of space group C2/c.", "The crystal's relaxation began in space group P-31c with 18 atoms in the primitive cell, and didn't keep that symmetry.", "The magnetic order is undecided, since the lowest states are too close to rank with confidence.", "The gap depends on the order: in r²SCAN+U and on the same k-points, another state, with opposed spins and no net moment, has a gap that is 0.23 eV wider.", "The crystal has moments on Ag, which has no U, and in our tests on such compounds the gap in r²SCAN+U was typically a third of HSE06's."]}, "run_times": {"this_calculation": ["r²SCAN single point with force-theorem magnetic anisotropy, stopped by an error, 3 runs (18 atoms, 80 k-points, spin-polarised): 70 s to 1.8 min each on 16 vCPUs (AMD EPYC), summing to 4.2 min."]}}